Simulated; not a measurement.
{"fragment": "SiBrCl", "formula": "SiBrCl", "face": "HfSi(210)", "about": "Part of a network of reactions for the thermal atomic layer deposition of HfSi on itself. The slab was cut from the crystal at rev-vdW-DF2's lattice (a = 6.878, b = 3.778, c = 5.234 Å), and is 6.0 Å thick, with its lowest 42% of atoms held and Si outermost. In rev-vdW-DF2 it had the lowest surface energy of 39 endings of 9 low-index faces that aren't polar, each in its smallest cell, at chemical potentials midway between those of the film's equilibria with its two neighbouring solids. In rev-vdW-DF2's tests of this slab with Cl, CO and an adatom, a finer k-mesh than the energies' moved an energy of adsorption by up to 0.004 eV (0.2%), a wider cell (where the site was the same) by 0.009 eV (0.5%), and more held layers by 0.07 eV (4.1%), where the percentages are of those energies' mean size.", "method": "Plane-wave PAW DFT. rev-vdW-DF2 made the structures and vibrations, from starts that learned potentials proposed, and r²SCAN+rVV10, optB88-vdW and RPBE are single points on those structures. optB88-vdW is close kin to rev-vdW-DF2, so their agreement shows little, and RPBE has no dispersion, so it binds large fragments too weakly. A star marks what is adsorbed. Each fragment is alone in its cell on a clean face, where a film that grows is crowded and rough. Energies are electronic, with no zero-point energy unless they say so. The slab is Hf24Si24, with its lowest 20 atoms held, in a cell of 1.07 nm² by 22.5 Å, with a dipole correction. Its k-mesh is 2×2 shifted for structures and 3×3 for energies, which are extrapolated from a Gaussian smearing of 0.2 eV. Each energy had a search for lower electronic states. rev-vdW-DF2's also tested for a magnet, and the other methods have spin only where it found one. Free molecules and solids were relaxed in rev-vdW-DF2 too, in cells and meshes of their own, and each method has one cutoff for them and the slab. Atoms count as bonded within 1.22 times the sum of their covalent radii plus 0.1 Å, and hollows of different stacking aren't told apart. Wavenumbers are with the slab held still, so by the reduced mass the stretch of a bond to one of its atoms is too low, by up to about half where that atom is much the lighter.", "search": "The learned potential PET-MAD relaxed 112 starts, which were made by docking it at random sites. It then tried 64 changes to the lowest. Another learned potential relaxed 144 more starts. DFT relaxed 5 of the proposed structures.", "known_errors": ["Against 9 binding energies of H, O and small molecules on Ru, Rh and Ir, derived from measurements, the mean absolute error was 0.33 eV (29% of the mean size) in rev-vdW-DF2, 0.49 (43%) in r²SCAN+rVV10, 0.33 (29%) in optB88-vdW and 0.29 (25%) in RPBE. In rev-vdW-DF2, all of them were too strong. RPBE's error is mostly that of NH₃ and two alkanes, which it binds too weakly or not at all. In rev-vdW-DF2, 7 differences between them of over 0.2 eV (0.61 on average) were 25% off, and 100% had the right sign. So rev-vdW-DF2 missed our pass mark (0.2 eV and 25%, with differences under 50% off and 85% right in sign). Trends between faces are barely tested. No measured case had a halogen, a precursor or a large ligand, or was on Mo or a compound.", "A random 75 early fragments were searched again, about three times as hard and from another seed. In rev-vdW-DF2 that found a state over 0.1 eV lower (3% of a mean formation energy) in 6 of them, by at most 0.8 eV. The larger ones among them had had about 50 to 65 starts on PET-MAD, where later ones have 112."], "first_starts_that_became_something_else_on_PET-MAD": {"SiCl* + Br*": 16, "Br* + Cl* + Si*": 11, "SiBr* + Cl*": 1}, "formation_energy_eV": {"reaction": "HCl(g) + SiH4(g) + HBr(g) → SiBrCl* + 3 H2(g)", "rev-vdW-DF2": -2.99, "r²SCAN+rVV10": -2.9, "optB88-vdW": -3.0, "RPBE": -1.88, "range": "1.12 eV, 42% of their mean size (0.10 eV without RPBE)", "signs": "agree"}, "in_rev-vdW-DF2": {"bonded": "Cl to 1 Hf; Si to 2 Hf; Br to 1 Hf", "bonds_to_the_slab_Å": {"Cl1–Hf(s)": [2.66], "Si2–Hf(s)": [2.57, 3.28], "Br3–Hf(s)": [2.79]}, "own_bonds_Å": {"Cl1–Si2": 2.27, "Si2–Br3": 2.46}, "bader_charge_e": -0.72, "bader_charges_e": {"Cl1": -0.7, "Si2": 0.56, "Br3": -0.58}, "work_function_eV": {"clean": 4.4, "with_it": 4.53}, "d_band_centre_of_the_bonded_atoms_when_clean_eV": 1.4, "largest_move_of_a_slab_atom_Å": 0.17, "wavenumbers_cm-1": "44 69 96 110 127 139 175 251 345", "poses_and_their_eV_above_it_on_the_structures_mesh": [["Cl to 1 Hf; Si to 2 Hf; Br to 1 Hf", 0.0], ["Cl to 1 Hf; Si to 3 Hf; Br to 1 Hf", 0.0], ["Si to 2 Hf and 1 Si; Br to 1 Hf", 0.22], ["Cl to 1 Hf; Si to 2 Hf and 1 Si", 0.27], ["Cl to 1 Hf; Si to 2 Hf and 2 Si; Br to 1 Hf", 0.46]], "structure_Å": "Cl1 0.00 0.00 2.27; Si2 0.20 2.13 1.51; Br3 -1.88 3.11 2.37; Hf(s) 0.40 -0.60 -0.29; Hf(s) 1.04 2.66 -0.86; Hf(s) -1.97 3.99 -0.27"}, "run_times": ["a search for a fragment's poses with the learned potential PET-MAD (51 atoms): 257 s on 16 vCPUs (Intel Xeon).", "relaxations with a learned potential, and not DFT (51 atoms): 12 s on one shared H100.", "rev-vdW-DF2 relaxation of a slab, 6 runs (48 to 51 atoms): 46 to 327 s each on 16 vCPUs (AMD EPYC, Intel Xeon).", "rev-vdW-DF2 single point on a slab, with a search for lower electronic states, 4 runs (48 to 51 atoms): 25 to 248 s each on 16 vCPUs (AMD EPYC, Intel Xeon).", "r²SCAN+rVV10 single point on a slab, with a search for lower electronic states, 2 runs (48 to 51 atoms): 90 to 129 s each on 16 vCPUs (AMD EPYC).", "optB88-vdW single point on a slab, with a search for lower electronic states, 2 runs (48 to 51 atoms): 50 to 61 s each on 16 vCPUs (AMD EPYC, Intel Xeon).", "RPBE single point on a slab, with a search for lower electronic states, 2 runs (48 to 51 atoms): 24 to 37 s each on 16 vCPUs (AMD EPYC).", "rev-vdW-DF2 force constants of an adsorbate by finite differences in the DFT code (51 atoms): 246 s on 16 vCPUs (AMD EPYC)."]}